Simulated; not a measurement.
{"formula": "CaRu(PO4)2", "space_group": "C2/m", "property": "Bader charges", "method": {"name": "r²SCAN, with Bader's analysis of the density", "program": "our DFT code", "known_error": "In our tests on over 100 crystals, our DFT code's and VASP's mean charges of an element differed by 0.01 e in the median, and by about 0.3 e at most, in perchlorates, where our DFT code's match a calculation with all the electrons."}, "notes": ["Sites are numbered by element in the order of the structure's list, and are given only where an element's atoms differ by 0.05 e or more.", "A Bader charge is not an oxidation state: in a salt it's usually smaller, and in an alloy it also counts how the atoms share the space.", "Our own script averages the atoms' charges, and gives any maximum of the density on a bond between two like atoms of a non-metal or metalloid to those atoms.", "The remaining notes are on the crystal's structure and ground state.", "r²SCAN can choose the wrong magnetic order, or give one to a crystal that really has none."], "caution": "The crystal's structure or ground state is in some doubt; see the notes after the results.", "structure": {"cell": {"a": 7.902, "b": 5.249, "c": 7.035, "beta": 92.2}, "sites": [["Ca", "2a", 0, 0, 0], ["Ru", "2c", 0, 0, 0.5], ["P", "4i", 0.3627, 0, 0.722], ["O", "4i", 0.243, 0, 0.5436], ["O", "4i", 0.2828, 0, 0.9115], ["O", "8j", 0.0243, 0.2564, 0.2899]], "relaxed_in": "r²SCAN", "starting_structure": "a calculated one from the Open Quantum Materials Database"}, "values": {"mean_charges_e": {"Ca": 1.7, "Ru": 2.01, "P": 3.87, "O": -1.43}, "charges_of_unlike_sites_e": {"O1": -1.36, "O2": -1.55, "O3": -1.41}, "mean_basin_volumes_Å3": {"Ca": 12.5, "Ru": 10.6, "P": 2.9, "O": 14.6}}, "ground_state": {"method": "r²SCAN", "program": "our DFT code", "energy_above_hull_meV_per_atom": 17, "magnetic_order": "antiferromagnetic"}, "notes_on_the_results": {"notes": ["The remaining notes are on the crystal's structure and ground state.", "Without a U, the gap in r²SCAN of a compound with moments on an open d shell can be several times too narrow.", "The ground state leaves out spin–orbit coupling, which is strong on Ru, and can change or remove the moments, and with them the order and any gap."]}, "run_times": {"this_property": ["Our DFT code, r²SCAN single point with Bader charges (24 atoms, 144 k-points, spin-polarised): 45 s on 16 vCPUs (AMD EPYC)."]}}